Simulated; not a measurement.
{"formula": "Pd3Sn", "space_group": "Pm-3m", "property": "relaxed structure and ground state", "method": {"name": "vdW-DF-cx", "program": "VASP 6.6.1", "in_general": "The crystal is relaxed with density functional theory in VASP, a plane-wave PAW code, using vdW-DF-cx, a nonlocal van der Waals functional, with spin. DFT starts from a learned potential's guess (PET-MAD or PET-OMat) where that lies near the starting structure, and from the starting structure too where the guess goes far. A few collinear magnetic orders are tried wherever a moment survives, and the relaxation keeps the starting symmetry unless such an order lowers it. All this is at 0 K, for perfectly ordered crystals, without zero-point energy, spin–orbit coupling or a Hubbard U. VASP gives the energies, forces and stresses, and our own optimiser moves the atoms and the cell, with the stress corrected for the finite cutoff."}, "structure": {"cell": {"a": 3.982}, "sites": [["Pd", "3c", 0, 0.5, 0.5], ["Sn", "1a", 0, 0, 0]], "relaxed_in": "vdW-DF-cx", "starting_structure": "a measured one from the Crystallography Open Database", "before_relaxation": {"space_group": "Pm-3m", "cell": {"a": 3.967}, "sites": [["Pd", "3c", 0, 0.5, 0.5], ["Sn", "1a", 0, 0, 0]]}}, "values": {"volume_Å3_per_atom": 15.79, "density_g_per_cm3": 11.52, "formation_energy_eV_per_atom": -0.534, "band_gap_eV": 0.0, "magnetic_order": "none"}, "measured": ["Measured at an unlisted temperature: a = 3.967 Å (Shelton et al., The Canadian Mineralogist 19, 599, 1981; COD 9004160). The relaxed volume is 1.1% larger."], "notes_on_the_results": {"notes": ["Relaxed Pd₃Sn: space group Pm-3m, 4 atoms in the primitive cell, 15.79 Å³ per atom, 11.52 g/cm³", "Neighbours: Pd has 8 Pd at 2.82 Å and 4 Sn at 2.82 Å [cuboctahedron]. Sn has 12 Pd at 2.82 Å [cuboctahedron]. The shortest Sn–Sn distance is 3.98 Å.", "Formation energy: −0.534 eV per atom, from fcc Pd (space group Fm-3m) and white Sn (space group I4_1/amd; vdW-DF-cx puts this form 56 meV per atom lower than grey Sn).", "Magnetism: no moments. No lower state came from starting with parallel spins.", "Band gap (vdW-DF-cx): none, as the valence and conduction bands overlap, by at least 0.51 eV. The density of states at the Fermi level, averaged over about 0.1 eV, is 0.22 per eV per atom."]}, "run_times": {"this_calculation": ["VASP, vdW-DF-cx single point, 3 runs (4 atoms, light settings): from 14 s (5×5×5 k-mesh, spin-polarised) to 22 s (500 k-points, spin-polarised) on 16 vCPUs (AMD EPYC), summing to 53 s.", "The learned potential PET-OMat, finite-difference Hessian to precondition DFT's relaxation, 2 runs (4 atoms): 6 to 9 s each on 4 vCPUs (AMD EPYC).", "VASP, vdW-DF-cx relaxation, 2 runs (4 atoms, 3 steps): 61 s (500 k-points) and 1.9 min (2,048 k-points) on 16 vCPUs.", "VASP, vdW-DF-cx single point with band energies (4 atoms, 686 k-points, bands at 353 k-points): 88 s on 16 vCPUs (AMD EPYC).", "Together these used 84 vCPU-minutes."]}}